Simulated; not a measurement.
{"formula": "C4H5BK2O7", "space_group": "P2_12_12_1", "property": "Bader charges", "method": {"name": "r²SCAN+rVV10, with Bader's analysis of the density", "program": "our DFT code", "known_error": "In our tests on over 100 crystals, our DFT code's and VASP's mean charges of an element differed by 0.01 e in the median, and by about 0.3 e at most, in perchlorates, where our DFT code's match a calculation with all the electrons."}, "notes": ["Sites are numbered by element in the order of the structure's list, and are given only where an element's atoms differ by 0.05 e or more.", "A Bader charge is not an oxidation state: in a salt it's usually smaller, and in an alloy it also counts how the atoms share the space.", "Our own script averages the atoms' charges, and gives any maximum of the density on a bond between two like atoms of a non-metal or metalloid to those atoms.", "The remaining notes are on the crystal's structure and ground state.", "The gap in r²SCAN+rVV10 is typically 20 to 30% too narrow, by our tests."], "structure": {"cell": {"a": 6.371, "b": 10.253, "c": 13.011}, "sites": [["K", "4a", 0.0457, 0.128, 0.4188], ["K", "4a", 0.204, 0.4607, 0.8052], ["H", "4a", 0.0231, 0.3077, 0.2061], ["H", "4a", 0.1267, 0.2453, 0.9758], ["H", "4a", 0.0846, 0.2212, 0.6395], ["H", "4a", 0.1939, 0.0339, 0.0425], ["H", "4a", 0.2141, 0.0805, 0.2092], ["B", "4a", 0.2011, 0.886, 0.213], ["C", "4a", 0.0274, 0.1649, 0.9522], ["C", "4a", 0.0651, 0.0457, 0.9885], ["C", "4a", 0.0516, 0.4232, 0.5365], ["C", "4a", 0.1441, 0.7009, 0.6196], ["O", "4a", 0.0025, 0.3676, 0.6198], ["O", "4a", 0.0971, 0.7785, 0.25], ["O", "4a", 0.1344, 0.8155, 0.6545], ["O", "4a", 0.1292, 0.0077, 0.2382], ["O", "4a", 0.1291, 0.1282, 0.6493], ["O", "4a", 0.1779, 0.38, 0.4706], ["O", "4a", 0.2129, 0.3809, 0.1399]], "relaxed_in": "r²SCAN+rVV10", "starting_structure": "a measured one from the Crystallography Open Database"}, "values": {"mean_charges_e": {"K": 0.89, "H": 0.42, "B": 2.42, "C": 0.83, "O": -1.37}, "charges_of_unlike_sites_e": {"H1": 0.64, "H2": 0.06, "H3": 0.65, "H4": 0.1, "H5": 0.66, "C1": -0.02, "C2": -0.14, "C3": 1.75, "C4": 1.71, "O1": -1.28, "O2": -1.49, "O3": -1.28, "O4": -1.49, "O5": -1.49, "O6": -1.29, "O7": -1.29}, "mean_basin_volumes_Å3": {"K": 19.9, "H": 3.1, "B": 1.6, "C": 8.3, "O": 17.2}}, "ground_state": {"method": "r²SCAN+rVV10", "program": "our DFT code", "energy_above_hull_meV_per_atom": 106, "magnetic_order": "none"}, "run_times": {"this_property": ["Our DFT code, r²SCAN+rVV10 single point with Bader charges (76 atoms, 54 k-points): 51 s on 16 vCPUs (AMD EPYC)."]}}